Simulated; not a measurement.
{"formula": "OsAs2", "space_group": "Pnnm", "property": "the gap and the moments in a hybrid functional", "method": {"name": "a hybrid functional, starting from the crystal as relaxed in r²SCAN", "program": "dft", "settings": {"hybrid": "r2SCAN0"}, "run_in": "r²SCAN0", "as_run": ["The DFT code calculated the crystal as relaxed in r²SCAN, with no atom moved, in r²SCAN0, which has 25% exact exchange at every range, with the rest of exchange and correlation from r²SCAN."], "in_general": "Bands and any moments are made self-consistent in the hybrid from the ground state's magnetic order, with atoms held and without spin–orbit coupling. The less a crystal screens, the more exact exchange it needs. In our tests against 125 nonmagnetic solids' measured gaps, HSE06 was mostly nearer where PBE0 gave under 5 eV, which averaged 0.5 too wide. PBE0 was nearer above. Beyond 6.5 eV both fell short. The DFT code gives the levels and the moments, and our own scripts find the band edges among them."}, "notes": ["The DFT code calculated the crystal as relaxed in r²SCAN, with no atom moved, in r²SCAN0, which has 25% exact exchange at every range, with the rest of exchange and correlation from r²SCAN."], "structure": {"cell": {"a": 5.42, "b": 6.208, "c": 3.041}, "sites": [["Os", "2a", 0, 0, 0], ["As", "4g", 0.171, 0.3664, 0]], "relaxed_in": "r²SCAN", "starting_structure": "a measured one from the Crystallography Open Database"}, "values": {"band_gap_by_r²SCAN0_in_eV": 2.07}, "notes_on_the_results": {"notes": ["Band gap (r²SCAN0): 2.07 eV, indirect, from a point near k = (0, 0.37, 0.19) to a point near k = (0, 0, 0.21). The least direct gap is 2.40 eV, at a point near k = (0.01, 0.25, 0.22). r²SCAN's own gap is 0.80 eV, and its least direct gap is 1.06 eV. Here k is in the reciprocal axes of the conventional cell."]}, "run_times": {"this_calculation": ["r²SCAN0 single point (6 atoms, 180 k-points): 28 s on 16 vCPUs (AMD EPYC).", "r²SCAN0 single point with band energies (6 atoms, 180 k-points, bands at 9 k-points): 42 s on 16 vCPUs (Intel Xeon).", "Together these used 19 vCPU-minutes."]}}